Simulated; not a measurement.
{"step": "cyclo[CCHCHCHCCHCHCH]* → CHCHCCHCHCHCCH*", "face": "Rh(100)", "about": "Part of a network of reactions for the thermal atomic layer deposition of Rh on itself. The slab was cut from the crystal at rev-vdW-DF2's lattice (a = 3.811 Å), and is 7.6 Å thick, with its lowest 60% of atoms held. In rev-vdW-DF2 its surface energy is 14% above that of the lowest face that was tried, (111). In rev-vdW-DF2's tests of this slab with Cl, CO and an adatom, a finer k-mesh than the energies' moved an energy of adsorption by up to 0.01 eV (0.6%), a wider cell (where the site was the same) by 0.007 eV (0.4%), and more held layers by 0.02 eV (1.1%), where the percentages are of those energies' mean size.", "method": "Plane-wave PAW DFT in our DFT code. rev-vdW-DF2 made the structures and vibrations, from starts that learned potentials proposed, and r²SCAN+rVV10, optB88-vdW and RPBE are single points on those structures. optB88-vdW is close kin to rev-vdW-DF2, so their agreement shows little, and RPBE has no dispersion, so it binds large fragments too weakly. A star marks what is adsorbed. Each fragment is alone in its cell on a clean face, where a film that grows is crowded and rough. Energies are electronic, with no zero-point energy unless they say so. The slab is Rh80, with its lowest 48 atoms held, in a cell of 1.16 nm² by 25 Å, with a dipole correction. Its k-mesh is 2×2 shifted for structures and 3×3 for energies, which are extrapolated from a Gaussian smearing of 0.2 eV. Each energy had a search for lower electronic states. rev-vdW-DF2's also tested for a magnet, and the other methods have spin only where it found one. Wavenumbers are with the slab held still, so by the reduced mass the stretch of a bond to one of its atoms is too low, by up to about half where that atom is much the lighter. Reactants and products are each at their lowest found, and apart, from runs that aren't among those timed here. Atoms count as bonded within 1.22 times the sum of their covalent radii plus 0.1 Å, and hollows of different stacking aren't told apart.", "search": "The learned potential PET-MAD began 18 scans and 40 guesses with the bonds half made, and refined the lowest, which it also tried at 24 other places. Another learned potential climbed from 32 copies of the lowest tops. DFT tried 1 of the lowest paths, and a lower one may exist. Moves between sites and conformers are taken to be faster than the step. One calculator jumped between all these structures, which is the likely cause of any warning on its trajectory's energy.", "known_errors": ["Against 15 barriers of small molecules on Ru, Rh, Ir and NiAl, derived from measurements (three are those of functionals that match molecular beams, one of them RPBE), the mean absolute error was 0.41 eV (46% of the mean size) in rev-vdW-DF2, 0.50 (55%) in r²SCAN+rVV10, 0.35 (39%) in optB88-vdW and 0.16 (18%) in RPBE. On average rev-vdW-DF2 put the 7 from the gas 0.56 eV (77%) too low, the 5 splittings on the surface 0.29 eV (31%) too low and the 3 recombinations 0.28 eV (22%) too high. In rev-vdW-DF2, 29 differences between them of over 0.2 eV (0.87 on average) were 58% off, and 86% had the right sign. So rev-vdW-DF2 missed our pass mark (0.2 eV and 25%, with differences under 50% off and 85% right in sign). RPBE met it. Trends between faces are barely tested. No measured case had a halogen, a precursor or a large ligand, or was on Mo or a silicide.", "A random 162 steps were searched again on PET-MAD alone, about three times as hard and from another seed. In rev-vdW-DF2 its top was over 0.1 eV lower (about 14% of a typical barrier) in 24, and that much higher in 11. Only 10 of the lower ones were converged saddles that lead to the products, and those were at most 0.5 eV lower.", "As a test of the program alone, VASP made r²SCAN+rVV10 single points on the same structures for 1099 steps of smaller fragments without spin. Its barriers differed from our DFT code's by a mean 0.004 eV (0.6% of their mean size), and by at most 0.03."], "outcome": "The top is a saddle that was converged on DFT's forces, with a negative curvature along its mode. DFT relaxations from its two sides gave the structures before and after it. Those could stop at 0.05 eV/Å, so either may be a shelf and no true minimum.", "top_above_the_reactants_eV": {"rev-vdW-DF2": 0.71, "r²SCAN+rVV10": 0.74, "optB88-vdW": 0.74, "RPBE": 0.77, "range": "0.06 eV, 8% of their mean size (0.03 eV without RPBE)"}, "reaction_energy_eV": {"rev-vdW-DF2": -1.27, "r²SCAN+rVV10": -1.43, "optB88-vdW": -1.28, "RPBE": -1.23, "range": "0.20 eV, 15% of their mean size (0.16 eV without RPBE)", "signs": "agree"}, "rates": {"about": "By transition-state theory, at kT/h over the highest in free energy of the top and the two sides, with no tunnelling, diffusion or count of equivalent paths. Where two fragments meet, a constant is per site, and is to be multiplied by both coverages. The adsorbate's atoms vibrate harmonically on a rigid slab, with imaginary modes and those under 50 cm⁻¹ raised to that, which understates the entropy of what is loosely bound.", "°C": [200, 300, 400], "forward": {"rev-vdW-DF2_zero_point_change_to_the_top_eV": -0.08, "rev-vdW-DF2_prefactor_over_the_top_at_300_°C_per_s": "1.2e+13", "log10_rate_constant_per_s": {"rev-vdW-DF2": [6.2, 7.5, 8.4], "r²SCAN+rVV10": [5.9, 7.2, 8.1], "optB88-vdW": [5.9, 7.2, 8.2], "RPBE": [5.6, 7.0, 7.9], "range": [0.6, 0.5, 0.5], "range_without_RPBE": [0.3, 0.3, 0.3]}}, "backward": {"rev-vdW-DF2_zero_point_change_to_the_top_eV": -0.05, "rev-vdW-DF2_prefactor_over_the_top_at_300_°C_per_s": "9.3e+12", "log10_rate_constant_per_s": {"rev-vdW-DF2": [-7.8, -4.1, -1.5], "r²SCAN+rVV10": [-9.8, -5.8, -2.9], "optB88-vdW": [-8.2, -4.4, -1.8], "RPBE": [-7.9, -4.2, -1.6], "range": [2.0, 1.7, 1.4], "range_without_RPBE": [2.0, 1.7, 1.4]}}}, "in_rev-vdW-DF2": {"apart": {"cyclo[CCHCHCHCCHCHCH]*": "C to 2 Rh (×2); C to 1 Rh (×6)", "CHCHCCHCHCHCCH*": "C to 2 Rh (×4); C to 1 Rh (×4)"}, "along_the_path": {"before": {"eV_against_the_top_on_the_structures_mesh": -0.7, "parting_C2–C4_Å": 1.46, "bonded": "C to 2 Rh (×2); C to 1 Rh (×6)"}, "top": {"eV_against_the_top_on_the_structures_mesh": 0.0, "parting_C2–C4_Å": 1.92, "bonded": "C to 2 Rh (×3); C to 1 Rh (×5)"}, "after": {"eV_against_the_top_on_the_structures_mesh": -1.27, "parting_C2–C4_Å": 2.98, "bonded": "C to 2 Rh (×4); C to 1 Rh (×4)"}}, "at_the_top": {"bonds_to_the_slab_Å": {"C1–Rh(s)": [2.04, 2.06], "C2–Rh(s)": [2.05], "C4–Rh(s)": [2.06, 2.46], "C6–Rh(s)": [2.34], "C8–Rh(s)": [2.01, 2.03], "C9–Rh(s)": [2.17], "C11–Rh(s)": [2.22], "C13–Rh(s)": [2.24]}, "own_bonds_Å": {"C1–C2": 1.42, "C2–C4": 1.92, "C4–C6": 1.45, "C6–C8": 1.44, "C8–C9": 1.47, "C9–C11": 1.46, "C1–C13": 1.44, "C11–C13": 1.48}, "bader_charge_e": -0.64, "bader_charges_e": {"C1": -0.2, "C2": -0.15, "C4": -0.18, "C6": -0.05, "C8": -0.19, "C9": -0.07, "C11": -0.08, "C13": -0.06}, "work_function_eV": {"clean": 5.37, "with_it": 4.38}, "d_band_centre_of_the_bonded_atoms_when_clean_eV": -1.7, "largest_move_of_a_slab_atom_Å": 0.19, "wavenumbers_cm-1": "565i 135 182 193 276 302 332 400 417 444 461 494 510 542 583 611 712 726 751 759 769 843 883 891 917 984 1047 1065 1097 1163 1182 1215 1272 1314 1354 1376 2992 2994 2996 3002 3014 3049", "structure_Å": "C1 0.00 0.00 1.46; C2 -0.31 1.36 1.73; H3 0.02 1.89 2.64; C4 -2.21 1.59 1.79; H5 -2.41 2.38 2.52; C6 -2.87 0.32 2.05; H7 -3.54 0.28 2.92; C8 -2.39 -0.91 1.47; C9 -1.91 -2.20 1.97; H10 -2.57 -2.84 2.57; C11 -0.47 -2.38 2.12; H12 -0.15 -3.21 2.74; C13 0.46 -1.23 2.05; H14 1.25 -1.22 2.82; Rh(s) -1.20 -0.53 -0.10; Rh(s) 1.47 -0.60 0.16; Rh(s) -1.21 2.18 0.08; Rh(s) -3.89 2.15 0.08; Rh(s) -3.91 -0.58 0.15; Rh(s) -1.19 -3.21 0.19"}}, "run_times": ["a search for a fragment's poses with the learned potential PET-MAD (94 atoms): 994 s on 16 vCPUs (Intel Xeon).", "a search for a step's saddles with the learned potential PET-MAD (94 atoms): 822 s on 16 vCPUs (AMD EPYC).", "rev-vdW-DF2 search for a saddle and its ends in our DFT code, with the learned potential PET-MAD choosing the steps (94 atoms): 881 s on 16 vCPUs (Intel Xeon).", "rev-vdW-DF2 relaxation of a slab in our DFT code (80 atoms): 67 s on 16 vCPUs (Intel Xeon).", "rev-vdW-DF2 single point on a slab in our DFT code, with a search for lower electronic states, 3 runs (80 to 94 atoms): 36 to 921 s each on 16 vCPUs (AMD EPYC, Intel Xeon).", "r²SCAN+rVV10 single point on a slab in our DFT code, with a search for lower electronic states, 2 runs (80 to 94 atoms): 157 to 365 s each on 16 vCPUs (AMD EPYC, Intel Xeon).", "optB88-vdW single point on a slab in our DFT code, with a search for lower electronic states, 2 runs (80 to 94 atoms): 57 to 129 s each on 16 vCPUs (AMD EPYC, Intel Xeon).", "RPBE single point on a slab in our DFT code, with a search for lower electronic states, 2 runs (80 to 94 atoms): 96 to 153 s each on 16 vCPUs (Intel Xeon).", "searches for saddles and their ends with a learned potential, and not DFT (94 atoms): 7 s on one shared H100.", "rev-vdW-DF2 force constants of an adsorbate by finite differences in our DFT code, 3 runs (94 atoms): 798 to 1,104 s each on 16 vCPUs (AMD EPYC, Intel Xeon)."]}